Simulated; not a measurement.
{"formula": "CaAl2Si6O16·5H2O", "space_group": "P2_1", "property": "orbital make-up of the electronic states", "method": {"name": "r²SCAN, with Löwdin's projections of the states", "program": "our DFT code", "known_error": "In our tests on 61 crystals, our DFT code and VASP agreed within 0.05 eV on a centre and 1 point on a share nine times in ten, but another choice of orbitals often changes a share by 10 to 60% of itself, and typically moves a centre by 0.1 eV, or by 0.3 for an early metal's d and 0.7 for a metal's p."}, "notes": ["Our DFT code projects the states on free atoms' orbitals, made orthogonal by Löwdin's method, and our own script averages over energy, so counts and shares are approximate.", "A shell's centre is the mean energy of the middle 80% of its filled states, over all its element's atoms, and its marks are the means around their 10% and 90% points. Its count includes its share of the bonds, so a formally empty shell has one too.", "What a shell has below the lowest energy that is counted, as in the 2s bands of N, O and F, is left out, so its count can be short.", "Energies are from the valence-band top, and states are counted down to −12 eV. A shell may have gaps between its marks, so its centre is a mean and needn't be a level. Weight in a distant band can pull a mark far out, and the centre too.", "The shares of the highest filled and the lowest empty state are means over any states that are degenerate with them. Those within 0.3 eV can differ, since a flatter band nearby can outweigh that state.", "The empty d shell of Ca is projected on for the shares, and not for the counts.", "The d shell of Ca is wide enough to take in part of the neighbours' states, so its weight in the filled states can be too high.", "The remaining notes are on the crystal's structure and ground state.", "The gap in r²SCAN is typically 20 to 30% too narrow, by our tests."], "caution": "Some of these results are doubtful; see the notes after them.", "values": {"filled_shells": {"Al 3p": {"electrons_per_atom": 0.7, "centre_eV": -3.23, "lower_mark_eV": -5.2, "upper_mark_eV": -1.1}, "H 1s": {"electrons_per_atom": 0.3, "centre_eV": -6.05, "lower_mark_eV": -6.7, "upper_mark_eV": -3.3}, "Si 3p": {"electrons_per_atom": 0.9, "centre_eV": -4.32, "lower_mark_eV": -6.7, "upper_mark_eV": -1.7}, "O 2p": {"electrons_per_atom": 5.2, "centre_eV": -2.56, "lower_mark_eV": -6.4, "upper_mark_eV": -0.4}}, "shares_within_0.3_eV_of_the_valence_band_top_percent": {"O 2p": 98, "the rest": 1}, "shares_within_0.3_eV_of_the_conduction_band_bottom_percent": {"H 1s": 17, "O 2p": 3, "Al 3p": 2, "Si 3p": 2, "the rest": 75}, "shares_of_the_highest_filled_state_percent": {"O 2p": 99, "the rest": 1}, "shares_of_the_lowest_empty_state_percent": {"H 1s": 18, "O 2p": 1, "Al 3p": 1, "Si 3p": 1, "the rest": 79}}, "structure": {"cell": {"a": 7.271, "b": 17.4, "c": 7.451, "beta": 105.41}, "sites": [["Ca", "2a", 0.1952, 0.0003, 0.1492], ["Al", "2a", 0.2587, 0.8751, 0.5638], ["Al", "2a", 0.407, 0.644, 0.7568], ["H", "2a", -0.0064, 0.6409, 0.703], ["H", "2a", 0.0143, 0.5823, 0.1941], ["H", "2a", 0.0689, 0.0075, 0.7424], ["H", "2a", 0.0373, 0.85, 0.9756], ["H", "2a", 0.1979, 0.1616, 0.2472], ["H", "2a", 0.1699, 0.8355, 0.1768], ["H", "2a", 0.2144, 0.4404, 0.8687], ["H", "2a", 0.2148, 0.5282, 0.8921], ["H", "2a", 0.4239, 0.9195, 0.9349], ["H", "2a", 0.4649, 0.0054, 0.9183], ["Si", "2a", 0.1328, 0.7135, 0.4001], ["Si", "2a", 0.1715, 0.3854, 0.4071], ["Si", "2a", 0.2833, 0.2688, 0.7383], ["Si", "2a", 0.3734, 0.3006, 0.159], ["Si", "2a", 0.3973, 0.6417, 0.1864], ["Si", "2a", 0.4805, 0.5132, 0.4812], ["O", "2a", 0.0498, 0.9018, 0.6192], ["O", "2a", 0.0874, 0.0448, 0.8425], ["O", "2a", 0.0983, 0.2144, 0.6739], ["O", "2a", 0.103, 0.1214, 0.24], ["O", "2a", 0.1307, 0.4844, 0.852], ["O", "2a", 0.1499, 0.8684, 0.0667], ["O", "2a", 0.1947, 0.3345, 0.2302], ["O", "2a", 0.1941, 0.6735, 0.6016], ["O", "2a", 0.2011, 0.6609, 0.2455], ["O", "2a", 0.2132, 0.7997, 0.403], ["O", "2a", 0.2756, 0.3377, 0.5926], ["O", "2a", 0.2805, 0.4669, 0.4137], ["O", "2a", 0.2961, 0.3112, 0.9341], ["O", "2a", 0.3391, 0.9552, 0.4619], ["O", "2a", 0.3589, 0.6217, 0.9696], ["O", "2a", 0.4092, 0.2116, 0.2125], ["O", "2a", 0.4379, 0.8513, 0.7625], ["O", "2a", 0.468, 0.216, 0.7534], ["O", "2a", 0.443, 0.9675, 0.0056], ["O", "2a", 0.4938, 0.566, 0.3032], ["O", "2a", 0.495, 0.5637, 0.6651]], "relaxed_in": "r²SCAN", "starting_structure": "a measured one from the Crystallography Open Database"}, "ground_state": {"method": "r²SCAN", "program": "our DFT code", "energy_above_hull_meV_per_atom": 6, "magnetic_order": "none"}, "notes_on_the_results": {"notes": ["The rest of the states lies in shells that aren't named, such as most elements' outer s, or in no orbital, as between the atoms. At the conduction-band bottom it is so large that the named shells are a poor description. Most metals' empty p shells aren't projected on, so their neighbours' counts and shares take in part of that weight."]}, "run_times": {"this_property": ["Our DFT code, r²SCAN single point with density of states, 2 runs (80 atoms, 48 k-points, 256-point k-mesh for the density of states): 11 min each on 16 vCPUs (AMD EPYC).", "Of these, the runs added for the analysis of the shells (methods run: r²SCAN) used 2.9 vCPU-hours.", "Of these, the runs added for the analysis of the band edges (methods run: r²SCAN) used 2.8 vCPU-hours.", "A calculation may also rest on runs that weren't added for it."]}}